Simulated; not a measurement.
{"formula": "CaYCuZn", "space_group": "F-43m", "property": "relaxed structure and formation energy", "method": {"name": "r²SCAN", "program": "dft", "known_error": "On alloys and other crystals with few anions or none in our tests, it missed measured formation enthalpies by 0.05 eV per atom and volumes by 1.5% on average. Its competing phases and elements may have used any of our builds. Put on one zero, their energies agreed within 0.13 meV per atom in nine of ten, but about one magnetic run in fifty ended in another state."}, "notes": ["A learned potential took the relaxation's first steps, and DFT finished it. No distortion of lower symmetry was looked for, except any that an order of spins or orbitals brings, so the crystal may be unstable against one.", "The hull is built from a list of measured and predicted phases of these elements, in the same method. Most of those were relaxed by a learned potential and then loosely by DFT, which in a few left the potential's cell as it was.", "In our tests the cohesive energies of 22 transition metals missed by 0.4 eV per atom on average, and a compound carries its elements' errors in proportion.", "The states at the Fermi level are averaged over about 0.1 eV.", "Our list of phases has no other structure of this formula, so none was compared."], "values": {"formation_energy_eV_per_atom": -0.189, "energy_above_hull_meV_per_atom": 73, "cohesive_energy_eV_per_atom": 3.08, "band_gap_eV": 0.0, "states_at_fermi_level_per_eV_per_atom": 0.66, "unenhanced_sommerfeld_coefficient_mJ_per_K2_per_mol_of_atoms": 1.55, "density_g_per_cm3": 4.85, "volume_Å3_per_atom": 22.09, "magnetic_order": "none", "dimensions_of_bonding": 3, "is_polar": false, "nearest_neighbours_Å": {"Ca–Cu": 3.06, "Ca–Zn": 3.06, "Y–Cu": 3.06}, "neighbours": {"Ca": "4 Cu at 3.06 Å, 4 Zn at 3.06 Å and 6 Y at 3.54 Å", "Y": "4 Cu at 3.06 Å, 4 Zn at 3.06 Å and 6 Ca at 3.54 Å", "Cu": "4 Y at 3.06 Å and 4 Ca at 3.06 Å", "Zn": "4 Ca at 3.06 Å and 4 Y at 3.06 Å"}, "shortest_distances_of_other_pairs_Å": {"Cu–Zn": 3.54}, "lowest_mixture_of_other_formulas": [{"formula": "Ca2Cu", "space_group": "Pnma", "share_of_atoms": 0.375, "formation_energy_eV_per_atom": -0.084, "structure_is_from": "the Materials Project"}, {"formula": "YZn2", "space_group": "Imma", "share_of_atoms": 0.375, "formation_energy_eV_per_atom": -0.453, "structure_is_by_analogy": true}, {"formula": "YCu", "space_group": "Pnma", "share_of_atoms": 0.25, "formation_energy_eV_per_atom": -0.242, "structure_is_from": "the Materials Project"}], "energy_above_that_mixture_meV_per_atom": 73}, "structure": {"cell": {"a": 7.071}, "sites": [["Ca", "4a", 0, 0, 0], ["Y", "4b", 0.5, 0.5, 0.5], ["Cu", "4c", 0.25, 0.25, 0.25], ["Zn", "4d", 0.75, 0.75, 0.75]], "relaxed_in": "r²SCAN", "before_relaxation": {"source": "a calculated one from the Alexandria database", "space_group": "F-43m", "cell": {"a": 7.121}, "sites": [["Ca", "4a", 0, 0, 0], ["Y", "4b", 0.5, 0.5, 0.5], ["Cu", "4c", 0.25, 0.25, 0.25], ["Zn", "4d", 0.75, 0.75, 0.75]]}}, "notes_on_the_results": {"notes": ["The formation energy is relative to fcc Ca, hcp Y (ferromagnetic in r²SCAN, unlike the real metal; the moments lower that metal by about 40 meV per Y atom), fcc Cu and hcp Zn.", "No lower state came from starting with parallel or opposed spins."]}, "run_times": {"relaxation_and_ground_state": ["The learned potential PET-MAD, first guess at the structure, which DFT may not use (4 atoms): 10 s on 4 vCPUs (AMD EPYC).", "r²SCAN single point, 9 runs: from 7 s (4 atoms, 432 k-points, light settings) to 36 s (8 atoms, 216 k-points, spin-polarised, light settings) on 4 vCPUs (Intel Xeon), summing to 2.1 min.", "r²SCAN relaxation, 2 runs (4 atoms, 4 steps): 13 s (432 k-points) and 35 s (13×13×13 k-mesh) on 4 vCPUs (Intel Xeon).", "r²SCAN single point with band energies (4 atoms, 8×8×8 k-mesh, bands at 96 k-points): 12 s on 4 vCPUs (Intel Xeon).", "Together these used 13 vCPU-minutes."]}}